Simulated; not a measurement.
{"formula": "CaPd4AuSn2", "space_group": "R-3m", "property": "relaxed structure and formation energy", "method": {"name": "r²SCAN", "program": "dft", "known_error": "On alloys and other crystals with few anions or none in our tests, it missed measured formation enthalpies by 0.05 eV per atom and volumes by 1.5% on average. Its competing phases and elements may have used any of our builds. Put on one zero, their energies agreed within 0.13 meV per atom in nine of ten, but about one magnetic run in fifty ended in another state."}, "notes": ["A learned potential took the relaxation's first steps, and DFT finished it. No distortion of lower symmetry was looked for, except any that an order of spins or orbitals brings, so the crystal may be unstable against one.", "The values with spin–orbit coupling rest on a further run, with no atom moved. All the others leave it out.", "The hull is built from a list of measured and predicted phases of these elements, in the same method. Most of those were relaxed by a learned potential and then loosely by DFT, which in a few left the potential's cell as it was.", "In our tests the cohesive energies of 22 transition metals missed by 0.4 eV per atom on average, and a compound carries its elements' errors in proportion.", "The states at the Fermi level are averaged over about 0.1 eV.", "A label such as Pd1 counts that element's sites, in the structure's order.", "The formation energy is relative to fcc Ca, fcc Pd (ferromagnetic in r²SCAN, unlike the real metal; the moments lower that metal by about 10 meV per Pd atom), fcc Au and grey Sn.", "Our list of phases has no other structure of this formula, so none was compared.", "r²SCAN puts grey tin, the reference for Sn, about 0.1 eV per atom too far below white tin, the metal (against the real difference in Mehl et al., arXiv:2010.07168). So a metal's formation energy can be about 0.1 eV too high for each Sn atom, as our fit to measured intermetallics also finds, with a wide scatter. That changes its energy above the hull only where elemental Sn is a competing phase."], "values": {"formation_energy_eV_per_atom": -0.528, "energy_above_hull_meV_per_atom": 107, "cohesive_energy_eV_per_atom": 4.08, "band_gap_eV": 0.0, "states_at_fermi_level_per_eV_per_atom": 0.35, "unenhanced_sommerfeld_coefficient_mJ_per_K2_per_mol_of_atoms": 0.83, "density_g_per_cm3": 10.39, "volume_Å3_per_atom": 17.98, "magnetic_order": "none", "formation_energy_with_spin_orbit_eV_per_atom": -0.523, "band_gap_with_spin_orbit_eV": 0.0, "states_at_fermi_level_with_spin_orbit_per_eV_per_atom": 0.36, "dimensions_of_bonding": 3, "is_polar": false, "nearest_neighbours_Å": {"Pd–Au": 2.7, "Pd–Sn": 2.79, "Ca–Pd": 2.92}, "neighbours": {"Ca": "8 Pd (6 at 2.92 and 2 at 2.93 Å) and 6 Sn at 3.33 Å", "Pd1": "3 Au at 2.83 Å, 4 Sn (3 at 2.83 and 1 at 2.84 Å), 1 Ca at 2.93 Å and 6 Pd (3 at 3.20 and 3 at 3.27 Å)", "Pd2": "1 Au at 2.70 Å, 4 Sn (3 at 2.79 and 1 at 3.17 Å), 3 Ca at 2.92 Å and 3 Pd at 3.20 Å", "Au": "8 Pd (2 at 2.70 and 6 at 2.83 Å) and 6 Sn at 3.27 Å", "Sn": "8 Pd at 2.79 to 3.17 Å, 3 Au at 3.27 Å and 3 Ca at 3.33 Å"}, "lowest_mixture_of_other_formulas": [{"formula": "CaPd4Sn2", "space_group": "I4/mcm", "share_of_atoms": 0.438, "formation_energy_eV_per_atom": -0.673, "structure_is_by_analogy": true}, {"formula": "Pd2Sn", "space_group": "Pnma", "share_of_atoms": 0.375, "formation_energy_eV_per_atom": -0.528, "structure_is_from": "the Materials Project"}, {"formula": "CaAu2", "space_group": "Imma", "share_of_atoms": 0.188, "formation_energy_eV_per_atom": -0.763, "structure_is_from": "the Materials Project"}], "energy_above_that_mixture_meV_per_atom": 107}, "structure": {"cell": {"a": 4.627, "c": 23.272}, "sites": [["Ca", "3a", 0, 0, 0], ["Pd", "6c", 0, 0, 0.1261], ["Pd", "6c", 0, 0, 0.3841], ["Au", "3b", 0, 0, 0.5], ["Sn", "6c", 0, 0, 0.248]], "relaxed_in": "r²SCAN", "before_relaxation": {"source": "a calculated one from the Alexandria database", "space_group": "R-3m", "cell": {"a": 4.695, "c": 22.966}, "sites": [["Ca", "3a", 0, 0, 0], ["Pd", "6c", 0, 0, 0.1265], ["Pd", "6c", 0, 0, 0.3791], ["Au", "3b", 0, 0, 0.5], ["Sn", "6c", 0, 0, 0.2486]]}}, "notes_on_the_results": {"notes": ["No lower state came from starting with parallel spins."]}, "run_times": {"relaxation_and_ground_state": ["The learned potential PET-MAD, first guess at the structure, which DFT may not use (8 atoms): 27 s on 4 vCPUs (AMD EPYC).", "r²SCAN single point, 5 runs (8 atoms): from 10 s (256 k-points, light settings) to 23 s (784 k-points) on 4 vCPUs (Intel Xeon), summing to 85 s.", "r²SCAN relaxation (8 atoms, 256 k-points, 7 steps): 46 s on 4 vCPUs (Intel Xeon).", "r²SCAN single point with band energies (8 atoms, 338 k-points, bands at 154 k-points): 47 s on 4 vCPUs (Intel Xeon).", "r²SCAN single point with density of states (8 atoms, 196 k-points, 1,568-point k-mesh for the density of states): 41 s on 4 vCPUs (Intel Xeon).", "r²SCAN+SOC single point with density of states (8 atoms, 196 k-points, 1,568-point k-mesh for the density of states): 26 s on 16 vCPUs (Intel Xeon).", "Together these used 23 vCPU-minutes."]}}